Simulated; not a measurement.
{"formula": "BiPO4", "space_group": "P2_1/m", "property": "a calculation that gave no result", "of": {"calculation": "a search for hops corrected by DFT", "settings": {"ion": "Bi", "by": "vacancy", "directions": 1}}, "method": {"name": "a search for hops corrected by DFT, for the crystal as relaxed in r²SCAN", "program": "UPET 0.3.1, and the DFT code"}, "notes": ["The remaining notes are on the crystal's structure and ground state.", "With spin–orbit coupling a gap in r²SCAN is usually too narrow, so it needn't be nearer the real one than the gap without."], "structure": {"cell": {"a": 4.729, "b": 7.104, "c": 4.883, "beta": 96.69}, "sites": [["Bi", "2e", 0.1628, 0.25, 0.1396], ["P", "2e", 0.6934, 0.25, 0.6258], ["O", "2e", 0.3676, 0.25, 0.6048], ["O", "2e", 0.764, 0.25, 0.3238], ["O", "4f", 0.174, 0.5801, 0.2095]], "relaxed_in": "r²SCAN", "starting_structure": "a measured one from the Crystallography Open Database"}, "ground_state": {"method": "r²SCAN", "program": "dft", "energy_above_hull_meV_per_atom": 0, "magnetic_order": "none"}, "notes_on_the_results": {"notes": ["No barrier is given for Bi by vacancies, since DFT didn't settle the saddle in 10 steps from the learned potential's structure. The search ran in the learned potential PET-MAD, in a supercell of 48 atoms that repeats every 9.5 Å, with the crystal's lattice held. The vacancy is made by removing Bi³⁺, against a uniform background charge. A real vacancy may take a lower charge than that. Energies are counted from the vacancy's lowest form, and the potential's values, in the same supercell, are in brackets. Those values and all of the potential's other figures below come from structures that the potential relaxed and DFT didn't. The hop calculated in r²SCAN is one of 5.35 Å, with its saddle at 1.15 eV (1.95). DFT's steps broke off before they had settled the saddle at 1.15 eV, so that energy is only the last step's, and is no result. The potential's own energies, on structures that it relaxed and DFT didn't, give 1.83 eV in this supercell. DFT has no energy for the saddle that limits the path, so none of its figures counts as a value. In the supercell the potential has 1.95 eV for the saddle that limits its own easiest path, and on the same structures, with no atom moved, a second potential, PET-OMat, has 1.14 eV.", "The remaining notes are on the crystal's structure and ground state.", "Without spin–orbit coupling, a wide gap in r²SCAN of an oxide of Bi is typically within about 10% of the measured edge of absorption."]}, "run_times": {"this_calculation": ["The learned potential PET-MAD, relaxations and nudged elastic bands for a vacancy's hops, then single points of the smaller cell in PET-OMat (47 atoms, at least 5 paths, minima and saddles relaxed again with 287 atoms): 51 min on 16 vCPUs (Intel Xeon).", "The learned potential PET-MAD, finite-difference Hessian to precondition DFT's steps, 2 runs (47 atoms): 49 to 53 s each on 4 vCPUs (AMD EPYC).", "r²SCAN single point, 18 runs (47 atoms, 1 k-point, charged cell): 17 to 27 s each on 4 vCPUs (Intel Xeon), summing to 6.2 min.", "Together these used 14 vCPU-hours."]}}